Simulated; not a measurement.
{"step": "Al(CH3)3* → Al(CH3)2* + CH3*", "covered_by": "Me-amd*, 4 in the cell, or 2.4 a nm²", "abbreviations": {"Me-amd": "N,N'-dimethylacetamidinate, C4H9N2"}, "face": "Ru(10-15)", "about": "Part of a network of reactions for the thermal atomic layer deposition of Ru on itself. The slab was cut from the crystal at rev-vdW-DF2's lattice (a = 2.711, c = 4.276 Å), and is 7.2 Å thick, with its lowest 50% of atoms held. It has narrow (0001) terraces, between steps of both close-packed sorts. In rev-vdW-DF2's tests of this slab with Cl, CO and an adatom, a finer k-mesh than the energies' moved an energy of adsorption by up to 0.01 eV (0.6%), a wider cell (where the site was the same) by 0.01 eV (0.6%), and more held layers by 0.13 eV (7.0%), where the percentages are of those energies' mean size.", "method": "Plane-wave PAW DFT in our DFT code. rev-vdW-DF2 made the structures and vibrations, from starts that learned potentials proposed, and r²SCAN+rVV10, optB88-vdW and RPBE are single points on those structures. optB88-vdW is close kin to rev-vdW-DF2, so their agreement shows little. RPBE has no dispersion, so it binds large fragments too weakly, to the slab and to each other. A star marks what is adsorbed. Energies are electronic, with no zero-point energy unless they say so. PET-MAD ran with D3 dispersion. The slab is Ru100, with its lowest 50 atoms held, in a cell of 1.69 nm² by 25 Å, with a dipole correction. Its k-mesh is 2×2 shifted for structures and 2×2 shifted for energies, which are extrapolated from a Gaussian smearing of 0.2 eV. Each energy had a search for lower electronic states. rev-vdW-DF2's also tested for a magnet, and the other methods have spin only where it found one. In a bond or a structure the slab's atoms are marked (s) and the layer's (l), and z is from the slab's highest atom under the layer alone. Atoms count as bonded within 1.22 times the sum of their covalent radii plus 0.1 Å, and hollows of different stacking aren't told apart. Wavenumbers are with the slab held still, so by the reduced mass the stretch of a bond to one of its atoms is too low, by up to about half where that atom is much the lighter. The layer is held still too, so the stretch of a heavy atom's bond to one of its light atoms can be several times too low. The layer's copies are spectators, and whatever the equation names is added to them. Every structure has that same count, which stay whole on the slab but are arranged anew, and its energy is taken against the layer alone, as its own search arranged it, which needn't be the lowest way. What is added can squeeze the spectators into the rest of a small cell, which can cost more than on a wide face at this coverage. Only a metal atom that is added, bare or in a complex, may bond to spectators, and not if one of its ligands is their like. Any other bond to one counts as another species, and so as another step. Whether such a layer would form, or last at a process's temperature, isn't tested here. Each reactant and product is at its lowest found, in a cell of its own with the whole layer. But Al(CH3)3* was sought by landing the free molecule, so a lower form may lie behind a barrier. A path may pass through such a form, and the values still count from the given one.", "the_layer_alone_in_rev-vdW-DF2": {"copies_by_their_bonds": {"N to 1 Ru (×2)": 4}}, "search": "The learned potential PET-MAD began 18 scans and 40 guesses with the bonds half made, tried tops in 80 further arrangements of the spectators, and refined the lowest. Another search began from a low pose of Al(CH3)3* that DFT had relaxed. DFT tried only the lowest few paths, and a lower one may exist. Moves between sites, of the spectators too, are taken to be faster than the step.", "known_errors": ["Against 15 barriers of small molecules on Ru, Rh, Ir and NiAl, derived from measurements (three are those of functionals that match molecular beams, one of them RPBE), the mean absolute error was 0.41 eV (46% of the mean size) in rev-vdW-DF2, 0.50 (55%) in r²SCAN+rVV10, 0.35 (39%) in optB88-vdW and 0.16 (18%) in RPBE. On average rev-vdW-DF2 put the 7 from the gas 0.56 eV (77%) too low, the 5 splittings on the surface 0.29 eV (31%) too low and the 3 recombinations 0.28 eV (22%) too high. In rev-vdW-DF2, 29 differences between them of over 0.2 eV (0.87 on average) were 58% off, and 86% had the right sign. So rev-vdW-DF2 missed our pass mark (0.2 eV and 25%, with differences under 50% off and 85% right in sign). RPBE met it. Trends between faces are barely tested. No measured case had a halogen, a precursor or a large ligand, or was on Mo or a silicide.", "In all 26 whole reactions that were checked against tabulated enthalpies (of metal halides, carbonyls and RuO₄), all four methods put the way from the gaseous precursor to the film too far uphill, by a mean 1.6 to 1.9 eV a molecule (47% to 57% of the mean size). Their spread doesn't show this error, and how it's shared among the steps is unknown.", "That check is of clean faces. Among spectators only two values were checked, water's binding among O on Ru and CO's barrier to burning among O on Rh (with 0.44 of a layer, against the measured 0.5), and the mean absolute error was 0.18 eV (20% of the mean size) in rev-vdW-DF2, 0.33 (37%) in r²SCAN+rVV10, 0.18 (21%) in optB88-vdW and 0.27 (30%) in RPBE. These are too few for a pass.", "A lower arrangement may exist. A fragment that is no step's reactant has seldom had such a start.", "Of 161 random states and tops on covered faces, a search twice as long from another seed found one lower by over 0.1 eV for 29 (18%), by 1.12 eV at most, and only a higher one for 25. It found one for 1 of the 2 that had none.", "In 14 random cases with no spin in the narrower cells, VASP's r²SCAN+rVV10 gave the saddles' heights over their two ends within 0.008 eV of this program's on average (1.0% of their mean size), and 0.04 eV at worst."], "outcome": "The top is a saddle that was converged on DFT's forces, with a negative curvature along its mode. DFT relaxations from its two sides gave the structures before and after it. Those could stop at 0.05 eV/Å, so either may be a shelf and no true minimum. The Al–C distance is already 2.75 Å in the minimum before this saddle, which is past what counts as a bond. DFT also followed that first stretch, and its top lies 0.09 eV lower in rev-vdW-DF2.", "top_above_the_reactants_eV": {"covered": {"rev-vdW-DF2": 0.14, "r²SCAN+rVV10": 0.18, "optB88-vdW": 0.16, "RPBE": 0.19, "range": "0.05 eV, 30% of their mean size (0.04 eV without RPBE)"}}, "top_above_the_free_molecule_eV": {"covered": {"rev-vdW-DF2": -1.91, "r²SCAN+rVV10": -2.29, "optB88-vdW": -1.85, "RPBE": 0.45, "range": "2.74 eV, 169% of their mean size (0.44 eV without RPBE)", "signs": "differ, but only by RPBE's"}}, "rates": {"about": "By transition-state theory, at kT/h over the highest in free energy of the top and the two sides, with no tunnelling, diffusion or count of equivalent paths. Where two fragments meet, a constant is per site, and is to be multiplied by both coverages. The adsorbate's atoms vibrate harmonically on a rigid slab, with imaginary modes and those under 50 cm⁻¹ raised to that, which understates the entropy of what is loosely bound. They leave out the layer's own vibrations and the entropy of its arrangements. The products apart have no energy here, so no rise to them is counted.", "°C": [200, 300, 400], "forward": {"rev-vdW-DF2_zero_point_change_to_the_top_eV": -0.04, "rev-vdW-DF2_prefactor_over_the_top_at_300_°C_per_s": "5.2e+12", "log10_rate_constant_per_s": {"rev-vdW-DF2": [11.6, 11.8, 12.0], "r²SCAN+rVV10": [11.2, 11.5, 11.7], "optB88-vdW": [11.4, 11.7, 11.9], "RPBE": [11.1, 11.4, 11.6], "range": [0.5, 0.4, 0.4], "range_without_RPBE": [0.4, 0.3, 0.3]}}, "from_the_gas": {"about": "Of an ideal gas that is trapped at every collision, and then either leaves or takes this step, on 15 sites a nm². It assumes a free way to where the path begins, which may be a ready hole in the layer, so the real chance may be orders of magnitude lower.", "collisions_per_site_and_s_at_10_Pa": [9500.0, 8600.0, 8000.0], "log10_chance_per_collision_if_the_way_in_is_free": {"rev-vdW-DF2": [0.0, 0.0, 0.0], "r²SCAN+rVV10": [0.0, 0.0, 0.0], "optB88-vdW": [0.0, 0.0, 0.0], "RPBE": [-11.4, -10.5, -9.8], "range": [11.4, 10.5, 9.8], "range_without_RPBE": [0.0, 0.0, 0.0]}}}, "in_rev-vdW-DF2": {"apart": {"Al(CH3)3*": "Al to 3 Ru; C to 1 Ru (×2)", "CH3*": "C to 3 Ru"}, "along_the_path": {"before": {"eV_against_the_top_on_the_structures_mesh": -0.09, "parting_Al1–C6_Å": 2.75, "bonded": "Al to 3 Ru; C to 1 Ru (×2)"}, "top": {"eV_against_the_top_on_the_structures_mesh": 0.0, "parting_Al1–C6_Å": 3.26, "bonded": "Al to 3 Ru; C to 1 Ru (×2)"}, "after": {"eV_against_the_top_on_the_structures_mesh": -0.07, "parting_Al1–C6_Å": 3.53, "bonded": "Al to 3 Ru; C to 1 Ru; C to 2 Ru; H to 1 Ru"}}, "at_the_top": {"bonds_to_the_slab_Å": {"Al1–Ru(s)": [2.52, 2.55, 2.56], "C2–Ru(s)": [2.29], "C6–Ru(s)": [2.14]}, "own_bonds_Å": {"Al1–C2": 2.19, "Al1–C10": 1.98}, "bader_charge_e": 0.32, "bader_charges_e": {"Al1": 1.95, "C2": -0.56, "C6": -0.3, "C10": -0.68}, "work_function_eV": {"the_layer_alone": 2.95, "with_it": 2.9}, "wavenumbers_cm-1": "19i 81 108 123 132 152 157 188 199 263 301 320 398 427 461 528 597 618 659 667 671 1100 1145 1151 1354 1362 1374 1388 1400 1406 2837 2875 2879 2913 2924 2976 2980 2986 3004", "to_the_nearest_spectators_Å": ["H7–H(l) 2.02", "H4–H(l) 2.21", "H7–H(l) 2.34"], "structure_Å": "Al1 0.00 0.00 1.58; C2 -2.02 0.47 2.28; H3 -1.80 -0.36 2.98; H4 -1.94 1.42 2.84; H5 -3.09 0.32 2.00; C6 -1.00 -3.10 1.71; H7 -1.16 -4.19 1.58; H8 -2.03 -2.69 1.79; H9 -0.44 -2.90 2.63; C10 0.99 -0.04 3.30; H11 0.70 -0.94 3.86; H12 2.08 -0.09 3.10; H13 0.80 0.83 3.95; Ru(s) 0.63 0.34 -0.83; Ru(s) -1.93 0.51 0.00; Ru(s) -0.60 -1.90 -0.02; H(l) -0.16 -5.12 3.07; H(l) -3.97 2.26 2.96; H(l) -2.81 -5.15 2.95"}}, "notes": ["On the clean face's lowest proposed path DFT found no saddle, as it only falls towards the products, so there is no top to compare.", "Some of the clean face's values are from a cell of another width.", "In RPBE the reactant lies above the free molecule at this structure, so barriers and rates from that state mean little there."], "doubts": ["The barrier to getting through the layer from the gas has no estimate here, and may be what limits this step.", "Some of these results are doubtful; see the notes after them."], "notes_on_the_results": {"doubts": ["In rev-vdW-DF2 1 of 5 starts of Al(CH3)3* didn't stay as they were. The lowest of those became Al(CH3)* + 2 CH3*, 0.18 eV above the given state, which may be short-lived.", "On PET-MAD 19 of 56 starts of Al(CH3)3* broke up, so it may split where it reaches the slab, as most of those starts put it in a ready hole in the layer. Its state is only the lowest that stayed whole.", "In rev-vdW-DF2 3 of 4 starts of Al(CH3)3* on the clean face didn't stay as they were. The lowest of those became Al(CH3)* + 2 CH3*, 1.38 eV below the given state, which may be short-lived.", "On PET-MAD 24 of 112 starts of Al(CH3)3* on the clean face broke up, so it may split as it lands. Its state is only the lowest that stayed whole."]}, "run_times": ["a search for a fragment's layers with the learned potential PET-MAD (220 atoms): 7,335 s on 16 vCPUs (AMD EPYC).", "anneals by molecular dynamics, and relaxations with a learned potential, and not DFT (160 atoms): 135 s on one shared H100.", "relaxations with a learned potential, and not DFT (160 atoms): 3 s on one shared H100.", "rev-vdW-DF2 relaxation of a slab in our DFT code, 4 runs (160 atoms): 774 to 1,105 s each on 16 vCPUs (AMD EPYC).", "rev-vdW-DF2 single point on a slab in our DFT code, with a search for lower electronic states, 3 runs (160 to 173 atoms): 194 to 764 s each on 16 vCPUs (AMD EPYC, Intel Xeon).", "a search for a fragment's poses with the learned potential PET-MAD (113 atoms): 1,422 s on 16 vCPUs (Intel Xeon).", "a search for a step's saddles with the learned potential PET-MAD, 3 runs (113 to 173 atoms): 867 to 5,323 s each on 16 vCPUs (AMD EPYC, Intel Xeon).", "a search for a fragment's poses among spectators with the learned potential PET-MAD (173 atoms): 2,407 s on 16 vCPUs (Intel Xeon).", "rev-vdW-DF2 search for a saddle and its ends in our DFT code, with the learned potential PET-MAD choosing the steps, 3 runs (173 atoms): 1,400 to 8,080 s each on 16 vCPUs (AMD EPYC, Intel Xeon).", "r²SCAN+rVV10 single point on a slab in our DFT code, with a search for lower electronic states, 2 runs (160 to 173 atoms): 316 to 348 s each on 16 vCPUs (AMD EPYC).", "optB88-vdW single point on a slab in our DFT code, with a search for lower electronic states, 2 runs (160 to 173 atoms): 80 to 116 s each on 16 vCPUs (AMD EPYC).", "RPBE single point on a slab in our DFT code, with a search for lower electronic states, 2 runs (160 to 173 atoms): 51 to 92 s each on 16 vCPUs (AMD EPYC).", "rev-vdW-DF2 force constants of an adsorbate by finite differences in our DFT code, 3 runs (173 atoms): 878 to 1,857 s each on 16 vCPUs (AMD EPYC, Intel Xeon)."]}